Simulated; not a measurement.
{"formula": "Ba2OI2", "space_group": "Ibam", "property": "Seebeck coefficient against doping and temperature", "of": {"carriers": "holes"}, "method": {"name": "Boltzmann equation at a constant relaxation time, on HSE06's bands with spin–orbit coupling, as our own script fitted them to its levels and r²SCAN's", "program": "The DFT code and BoltzTraP2 26.3.1", "known_error": "In our only tests with gaps over 1 eV in r²SCAN, on three oxides and TiCoSb, whose gaps reach 2.2 eV, it fell short of all 14 measured coefficients, typically by a third."}, "notes": ["BoltzTraP2 interpolated the bands from 111 k-points that symmetry leaves distinct, and misses further points near the edges by about 2 meV.", "Each mass is that of one parabolic band with as many holes and the same conductivity or Seebeck coefficient.", "The values without an axis are for grains of all orientations side by side.", "While one sign of carrier conducts, the coefficient depends on how the relaxation time changes with energy, and not on its length. The second set of values has scattering in proportion to the density of states, which in doped crystals missed measurements by more, nearly always falling short, and sometimes had the wrong sign.", "Doping only moves the Fermi level in the static crystal's bands, which is crude at 10²¹ per cm³. Phonon drag and polarons are left out, and whether the crystal can be so doped or so heated isn't calculated.", "The remaining notes are on the crystal's structure and ground state.", "The gap in r²SCAN+rVV10 is typically 20 to 30% too narrow, by our tests.", "With spin–orbit coupling a gap in r²SCAN+rVV10 is usually too narrow, so it needn't be nearer the real one than the gap without."], "structure": {"cell": {"a": 7.445, "b": 14.012, "c": 6.794}, "sites": [["Ba", "8j", 0.174, 0.094, 0], ["O", "4a", 0, 0, 0.25], ["I", "8j", 0.1607, 0.3499, 0]], "relaxed_in": "r²SCAN+rVV10", "starting_structure": "a calculated one from the Materials Project"}, "values": {"net_doping_per_cm3": [1e+18, 1e+19, 1e+20, 1e+21], "seebeck_coefficient_microvolt_per_K": {"300 K": [497, 303, 141, 66], "600 K": [641, 444, 259, 118], "900 K": [721, 523, 329, 157]}, "seebeck_coefficient_with_scattering_by_density_of_states_microvolt_per_K": {"300 K": [421, 227, 60, -32], "600 K": [537, 340, 151, 9], "900 K": [615, 417, 222, 54]}, "seebeck_coefficient_by_axis_microvolt_per_K": {"a": {"300 K": [491, 297, 133, 37], "600 K": [616, 419, 231, 76], "900 K": [688, 490, 295, 120]}, "b": {"300 K": [515, 321, 157, 44], "600 K": [640, 442, 252, 92], "900 K": [705, 507, 311, 131]}, "c": {"300 K": [496, 302, 143, 89], "600 K": [658, 462, 278, 144], "900 K": [742, 544, 350, 176]}}, "conductivity_over_relaxation_time_1e18_per_ohm_m_s": {"300 K": [0.027, 0.26, 2.2, 11], "600 K": [0.015, 0.15, 1.4, 8.8], "900 K": [0.0097, 0.097, 0.93, 7.1]}, "conductivity_over_relaxation_time_by_axis_1e18_per_ohm_m_s": {"a": {"300 K": [0.03, 0.29, 2.4, 10], "600 K": [0.015, 0.15, 1.4, 7.1], "900 K": [0.0085, 0.085, 0.8, 5.2]}, "b": {"300 K": [0.011, 0.11, 0.99, 5.2], "600 K": [0.0067, 0.067, 0.62, 3.8], "900 K": [0.0041, 0.041, 0.39, 2.8]}, "c": {"300 K": [0.039, 0.38, 3.1, 18], "600 K": [0.024, 0.23, 2.2, 16], "900 K": [0.017, 0.16, 1.6, 13]}}, "fermi_level_below_the_valence_band_top_eV": {"300 K": [-0.09, -0.02, 0.06, 0.18], "600 K": [-0.25, -0.13, -0.01, 0.14], "900 K": [-0.46, -0.28, -0.1, 0.1]}, "conductivity_mass_in_electron_masses": {"300 K": [1.1, 1.1, 1.3, 2.6], "600 K": [1.9, 1.9, 2.0, 3.2], "900 K": [2.9, 2.9, 3.0, 4.0]}, "seebeck_mass_in_electron_masses": {"300 K": [1.0, 1.0, 1.2, 2.3], "600 K": [1.6, 1.6, 1.7, 2.2], "900 K": [1.9, 1.9, 2.0, 2.2]}, "highest_power_factor_over_relaxation_time_1e10_W_per_m_K2_s": {"300 K": 5.4, "600 K": 13, "900 K": 18}, "doping_at_that_power_factor_per_cm3": {"300 K": 5e+20, "600 K": 6e+20, "900 K": 8e+20}, "seebeck_coefficient_at_that_power_factor_microvolt_per_K": {"300 K": 85, "600 K": 147, "900 K": 172}, "with_a_coefficient_of_at_least_100_microvolt_per_K": {"highest_power_factor_over_relaxation_time_1e10_W_per_m_K2_s": {"300 K": 5.0}, "doping_at_that_power_factor_per_cm3": {"300 K": 3e+20}, "seebeck_coefficient_at_that_power_factor_microvolt_per_K": {"300 K": 101}}, "gap_of_these_bands_eV": 3.82}, "ground_state": {"method": "r²SCAN+rVV10", "program": "dft", "energy_above_hull_meV_per_atom": 0, "magnetic_order": "none"}, "notes_on_the_results": {"notes": ["The bands are r²SCAN's, corrected by a fit to HSE06's own levels at 48 k-points. Near the edges the fit misses a point that is left out of it by about 9 meV, on average.", "The bands have a gap of 3.82 eV, against a gap of 3.16 eV in r²SCAN with spin–orbit coupling.", "Within 0.3 eV of their top, the valence bands have maxima at Γ (one valley), at a point near k = (0.62, 0.02, 0) (2 valleys, 0.15 eV lower) and at Γ (one valley, 0.22 eV lower). Here k is in the reciprocal axes of the conventional cell. Valleys with a barrier of under 15 meV between them count as one.", "The highest power factor is sought among the dopings of 10¹⁷ to 10²¹ per cm³ that give the coefficient the carriers' own sign, and leave the Fermi level within 0.5 eV of the gap. At 300 K its coefficient is under 100 μV/K in size, so the carriers' own conduction of heat would leave a poor thermoelectric."]}, "run_times": {"this_property": ["r²SCAN single point, 2 runs (10 atoms): 13 s (32 k-points) and 23 s (135 k-points) on 4 vCPUs (AMD EPYC).", "r²SCAN single point with band energies, 3 runs (10 atoms, 32 k-points): from 17 s (bands at 11 k-points) to 32 s (bands at 61 k-points) on 4 vCPUs (AMD EPYC), summing to 69 s.", "r²SCAN+SOC single point with band energies, 6 runs (10 atoms, 32 k-points): from 8 s (bands at 6 k-points) to 39 s (bands at 78 k-points) on 16 vCPUs, summing to 1.8 min.", "Gaussian-process model of a hybrid's correction to the bands, 4 runs: 1 to 2 s each on 4 vCPUs (AMD EPYC), summing to 7 s.", "HSE06+SOC single point with band energies, 3 runs (10 atoms, 16 k-points, light settings): from 73 s (bands at 12 k-points) to 1.9 min (bands at 18 k-points) on 16 vCPUs (AMD EPYC), summing to 4.6 min.", "BoltzTraP2, band interpolation and Boltzmann transport (10 atoms, 11 bands, 111 irreducible k-points): 3 s on 4 vCPUs (AMD EPYC).", "BoltzTraP2, band interpolation and search for valleys (10 atoms, 11 bands, 111 irreducible k-points): 2 s on 4 vCPUs (AMD EPYC).", "Together these used 1.8 vCPU-hours."]}}